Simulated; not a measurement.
{"formula": "C8H17NO2", "space_group": "P2_1", "property": "relaxed structure and formation energy", "method": {"name": "r²SCAN+rVV10", "program": "dft", "known_error": "On molecular and organic crystals with hydrogen in our tests, none with a Hubbard U, it put 14 formation energies 0.1 eV per atom below their measured enthalpies, and made volumes 5% too small, on average. Its competing phases and elements may have used any of our builds. Put on one zero, their energies agreed within 0.13 meV per atom in nine of ten, but about one magnetic run in fifty ended in another state."}, "notes": ["The hull is built from a list of measured and predicted phases of these elements, in the same method. Most of those were relaxed by a learned potential and then loosely by DFT, which in a few left the potential's cell as it was.", "The formation energy leaves out zero-point energy, which matters with so much hydrogen, and in our tests those of compounds rich in N–H bonds lay 0.06 to 0.19 eV per atom below their measured enthalpies.", "The cohesive energy is relative to free atoms, and not to free molecules.", "An organic compound can lie far above the hull and still keep, since its bonds change only over high barriers.", "The groups are judged by their atoms' distances, and leave out bonds to metals.", "A label such as C1 counts that element's sites, in the structure's order.", "The formation energy is relative to graphite, H₂ molecules, O₂ molecules and N₂ molecules.", "Our list of phases has no other structure of this formula, so none was compared.", "In a crystal of molecules, the gap in r²SCAN+rVV10 was typically 35 to 45% narrower than by G₀W₀ in our tests."], "values": {"formation_energy_eV_per_atom": -0.327, "energy_above_hull_meV_per_atom": 71, "cohesive_energy_eV_per_atom": 4.32, "band_gap_eV": 5.43, "gap_is_direct": false, "least_direct_gap_eV": 5.45, "density_g_per_cm3": 1.27, "volume_Å3_per_atom": 7.43, "magnetic_order": "none", "covalent_groups_of_non_metals_per_formula_unit": {"C8H17NO2": 1}, "dimensions_of_bonding": 0, "is_polar": true, "nearest_neighbours_Å": {"H–N": 1.04, "C–H": 1.09, "C–O": 1.25}, "neighbours": {"C1, C2, C7 and C8": "3 H at 1.09 Å and 1 C at 1.52 Å", "C3 and C5": "1 H at 1.09 Å, 1 N at 1.49 to 1.50 Å and 2 C at 1.52 to 1.54 Å", "C4": "1 H at 1.10 Å and 3 C (2 at 1.52 and 1 at 1.54 Å)", "C6": "2 O at 1.25 and 1.27 Å (126° apart) and 1 C at 1.54 Å", "H1, H3, H4, H5, H6, H7, H8, H10, H11, H12, H13, H14, H15, H16 and H17": "1 C at 1.09 to 1.10 Å", "H2": "1 N at 1.07 Å, facing 1 O at 1.66 Å (N–H···O 175°)", "H9": "1 N at 1.04 Å, facing 1 O at 1.96 Å (N–H···O 150°)", "O1 and O2": "1 C at 1.25 to 1.27 Å", "N": "2 H at 1.04 and 1.07 Å (107° apart) and 2 C at 1.49 and 1.50 Å (C–N–C 113°)"}, "lowest_mixture_of_other_formulas": [{"formula": "CH4", "space_group": "I-43m", "share_of_atoms": 0.446, "formation_energy_eV_per_atom": -0.258, "structure_is_from": "the Materials Project"}, {"formula": "NH3·H2O", "space_group": "Pbca", "share_of_atoms": 0.25, "formation_energy_eV_per_atom": -0.675}, {"formula": "C", "share_of_atoms": 0.196}, {"formula": "H2O", "space_group": "R-3", "share_of_atoms": 0.107, "formation_energy_eV_per_atom": -1.067, "structure_is_from": "the Materials Project"}], "energy_above_that_mixture_meV_per_atom": 71}, "structure": {"cell": {"a": 5.371, "b": 9.571, "c": 8.259, "beta": 101.58}, "sites": [["C", "2a", 0.0151, 0, 0.2289], ["C", "2a", 0.0671, 0.7567, 0.1342], ["C", "2a", 0.1803, 0.8703, 0.2544], ["C", "2a", 0.3403, 0.8592, 0.7287], ["C", "2a", 0.3641, 0.9072, 0.5546], ["C", "2a", 0.3584, 0.4065, 0.4674], ["C", "2a", 0.4414, 0.9716, 0.8553], ["C", "2a", 0.4753, 0.7213, 0.7792], ["H", "2a", 0.0139, 0.0415, 0.1057], ["H", "2a", 0.0183, 0.8082, 0.453], ["H", "2a", 0.0674, 0.7906, 0.0081], ["H", "2a", 0.0795, 0.0824, 0.3186], ["H", "2a", 0.1299, 0.2374, 0.8563], ["H", "2a", 0.1726, 0.6593, 0.1588], ["H", "2a", 0.1791, 0.4721, 0.764], ["H", "2a", 0.1356, 0.8477, 0.7234], ["H", "2a", 0.2792, 0.7163, 0.433], ["H", "2a", 0.2884, 0.013, 0.5363], ["H", "2a", 0.3195, 0.2355, 0.2032], ["H", "2a", 0.3742, 0.8935, 0.2403], ["H", "2a", 0.3666, 0.0744, 0.8142], ["H", "2a", 0.3516, 0.476, 0.1244], ["H", "2a", 0.39, 0.9482, 0.9738], ["H", "2a", 0.4203, 0.6395, 0.687], ["H", "2a", 0.4328, 0.6849, 0.8961], ["O", "2a", 0.2287, 0.5132, 0.4218], ["O", "2a", 0.2817, 0.296, 0.5259], ["N", "2a", 0.2048, 0.8163, 0.4278]], "relaxed_in": "r²SCAN+rVV10", "before_relaxation": {"source": "a measured one from the Crystallography Open Database", "space_group": "P2_1", "cell": {"a": 5.378, "b": 9.788, "c": 8.399, "beta": 101.68}, "sites": [["C", "2a", 0.024, 0, 0.2327], ["C", "2a", 0.0557, 0.7598, 0.1471], ["C", "2a", 0.1789, 0.8708, 0.2611], ["C", "2a", 0.339, 0.8677, 0.7273], ["C", "2a", 0.3589, 0.9133, 0.5556], ["C", "2a", 0.3637, 0.4148, 0.4672], ["C", "2a", 0.4396, 0.9775, 0.8502], ["C", "2a", 0.4714, 0.7333, 0.7778], ["H", "2a", 0.0203, 0.0332, 0.1221], ["H", "2a", 0.0442, 0.8146, 0.4554], ["H", "2a", 0.0669, 0.7834, 0.0354], ["H", "2a", 0.1005, 0.0696, 0.3114], ["H", "2a", 0.1231, 0.251, 0.8454], ["H", "2a", 0.1434, 0.673, 0.1774], ["H", "2a", 0.1496, 0.4812, 0.754], ["H", "2a", 0.1548, 0.8551, 0.7281], ["H", "2a", 0.2759, 0.7368, 0.4414], ["H", "2a", 0.2897, 0.0081, 0.5381], ["H", "2a", 0.3448, 0.2451, 0.2102], ["H", "2a", 0.3521, 0.8895, 0.2399], ["H", "2a", 0.3577, 0.0648, 0.8144], ["H", "2a", 0.3764, 0.4862, 0.1402], ["H", "2a", 0.4027, 0.9527, 0.9561], ["H", "2a", 0.4117, 0.664, 0.6946], ["H", "2a", 0.433, 0.7038, 0.8817], ["O", "2a", 0.2411, 0.5216, 0.4287], ["O", "2a", 0.2844, 0.3067, 0.5208], ["N", "2a", 0.2039, 0.8224, 0.4325]]}}, "measured": ["Measured at 150 K: a = 5.378 Å, b = 9.788 Å, c = 8.399 Å and β = 101.68° (CrystEngComm, 2014; COD 7217856). The relaxed volume is 3.9% smaller. In the measured cell, the relaxed fractional coordinates put every atom but H within 0.14 Å of its measured place, and every H within 0.27 Å. A measured place of H is often rough, above all where it was found with X-rays, which hardly see H and put it too near the atom that it is bonded to."], "notes_on_the_results": {"notes": ["DFT reaches this structure both by itself and after a learned potential has taken the relaxation's first steps. No distortion of lower symmetry was looked for, except any that an order of spins or orbitals brings, so the crystal may be unstable against one.", "The strongest bonds, judged by their lengths, form separate C₈H₁₇O₂N groups, and the shortest contact between those is H–O at 1.66 Å. Between atoms other than H it is O–N at 2.72 Å.", "No moments survive from a start with parallel spins.", "The band gap is indirect, from a point near k = (0.35, 0, −0.15) to a point near k = (0.21, 0, 0.28). The least direct gap lies at a point near k = (0.3, 0, 0.3). Here k is in the reciprocal axes of the conventional cell."]}, "run_times": {"relaxation_and_ground_state": ["The learned potential PET-MAD, first guess at the structure, which DFT may not use (56 atoms): 22 s on 4 vCPUs (Intel Xeon).", "r²SCAN+rVV10 single point, 2 runs (56 atoms, 24 k-points, spin-polarised): 12 to 14 s each on 16 vCPUs (AMD EPYC).", "r²SCAN+rVV10 relaxation, 3 runs (56 atoms): from 11 s (12 k-points, 9 steps) to 27 s (108 k-points, 2 steps) on 16 vCPUs (AMD EPYC), summing to 61 s.", "r²SCAN+rVV10 single point with band energies, 3 runs (56 atoms, 24 k-points): from 10 s (bands at 10 k-points) to 24 s (bands at 70 k-points) on 16 vCPUs (AMD EPYC), summing to 48 s.", "Together these used 37 vCPU-minutes."]}}